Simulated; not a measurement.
{"formula": "KAl(CO3)(OH)2", "space_group": "Cmcm", "property": "spin–orbit splittings at the band edges", "method": {"name": "r²SCAN with spin–orbit coupling", "program": "dft", "known_error": "In our tests on 11 semiconductors with no atom heavier than tellurium, r²SCAN's split-off energies were typically 5% under the measured ones (in Carrier and Wei, arXiv:cond-mat/0403409), while its gaps are usually too narrow, and its spin splittings have had only one test against measurement (Sakano et al., arXiv:1205.3005)."}, "notes": ["The bands, and so the gap, were made self-consistent with spin–orbit coupling, with no atom moved.", "The crystal has an inversion, which with time reversal keeps every level twofold, so no band's spins are split.", "The remaining notes are on the crystal's structure and ground state.", "The gap in r²SCAN is typically 20 to 30% too narrow, by our tests."], "structure": {"cell": {"a": 6.272, "b": 11.956, "c": 5.641}, "sites": [["K", "4c", 0, 0.3419, 0.25], ["Al", "4a", 0, 0, 0], ["H", "8g", 0.2127, 0.5803, 0.25], ["C", "4c", 0, 0.788, 0.25], ["O", "4c", 0, 0.6819, 0.25], ["O", "8f", 0, 0.1584, 0.5505], ["O", "8g", 0.1998, 0.0131, 0.25]], "relaxed_in": "r²SCAN", "starting_structure": "a calculated one from the Materials Project"}, "values": {"r²SCAN_gap_without_the_coupling_eV": 5.99, "r²SCAN_gap_with_the_coupling_eV": 5.99, "valence_top_at": "Γ", "conduction_bottom_at": "Γ", "valence_spin_splitting_meV": 0, "valence_spin_splitting_coefficient_α_eV_Å": 0, "conduction_spin_splitting_meV": 0, "conduction_spin_splitting_coefficient_α_eV_Å": 0}, "ground_state": {"method": "r²SCAN", "program": "dft", "energy_above_hull_meV_per_atom": 0, "magnetic_order": "none"}, "notes_on_the_results": {"notes": ["Without the coupling, neither edge is a threefold level that lies clear of the other bands, so no split-off energy is given."]}, "run_times": {"this_property": ["r²SCAN+SOC single point with band energies (20 atoms, 48 k-points, with a search for the band edges over many further k-points): 12 s on 16 vCPUs (AMD EPYC)."]}}